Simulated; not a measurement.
{"formula": "Cu2AuGe", "space_group": "Pnma", "property": "Bader charges", "method": {"name": "r²SCAN, with Bader's analysis of the density", "program": "our DFT code", "known_error": "In our tests on over 100 crystals, our DFT code's and VASP's mean charges of an element differed by 0.01 e in the median, and by about 0.3 e at most, in perchlorates, where our DFT code's match a calculation with all the electrons."}, "notes": ["Sites are numbered by element in the order of the structure's list, and are given only where an element's atoms differ by 0.05 e or more.", "A Bader charge is not an oxidation state: in a salt it's usually smaller, and in an alloy it also counts how the atoms share the space.", "Our own script averages the atoms' charges, and gives any maximum of the density on a bond between two like atoms of a non-metal or metalloid to those atoms.", "Electrons between the atoms, as in an electride, count as an atom's unless the density has a maximum there.", "The values leave out spin–orbit coupling."], "structure": {"cell": {"a": 5.109, "b": 4.308, "c": 10.582}, "sites": [["Cu", "4c", 0.0371, 0.25, 0.0708], ["Cu", "4c", 0.1332, 0.25, 0.8192], ["Au", "4c", 0.0368, 0.25, 0.3267], ["Ge", "4c", 0.183, 0.25, 0.5783]], "relaxed_in": "r²SCAN", "starting_structure": "a calculated one from the Alexandria database"}, "values": {"mean_charges_e": {"Cu": 0.15, "Au": -0.52, "Ge": 0.21}, "charges_of_unlike_sites_e": {"Cu1": 0.12, "Cu2": 0.19}, "mean_basin_volumes_Å3": {"Cu": 12.0, "Au": 19.2, "Ge": 15.1}}, "ground_state": {"method": "r²SCAN", "program": "our DFT code", "energy_above_hull_meV_per_atom": 104, "magnetic_order": "none"}, "run_times": {"this_property": ["Our DFT code, r²SCAN single point with Bader charges (16 atoms, 360 k-points): 42 s on 16 vCPUs (Intel Xeon)."]}}